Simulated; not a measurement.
{"formula": "TcOF3", "space_group": "P2_12_12_1", "property": "band gap", "method": {"name": "HSE06, without phonons or spin–orbit coupling", "program": "dft", "known_error": "In our one test on a magnet of a 4d or 5d metal HSE06's gap was about 2 eV wider than the measured one, and in 44 magnetic insulators of 3d metals it missed by 0.7 eV on average."}, "notes": ["Whether the gap is direct is judged in the zone of the magnetic cell, which is twice as large as the crystal's primitive cell and folds its bands.", "The remaining notes are on the crystal's structure and ground state.", "r²SCAN can choose the wrong magnetic order, or give one to a crystal that really has none."], "caution": "The crystal's structure or ground state is in some doubt; see the notes after the results.", "structure": {"cell": {"a": 4.946, "b": 5.453, "c": 9.032}, "sites": [["Tc", "4a", 0.1468, 0.1244, 0.1427], ["O", "4a", 0.0111, 0.3861, 0.2469], ["F", "4a", 0.0307, 0.8796, 0.7445], ["F", "4a", 0.177, 0.6385, 0.4981], ["F", "4a", 0.2154, 0.1057, 0.5121]], "relaxed_in": "r²SCAN", "starting_structure": "a guess, made by putting other elements into another crystal's structure, and relaxing or resizing it with learned potentials"}, "values": {"band_gap_eV": 1.53, "gap_type": "direct", "least_direct_gap_eV": 1.53}, "ground_state": {"method": "r²SCAN", "program": "dft", "energy_above_hull_meV_per_atom": 10, "band_gap_eV": 0.51, "magnetic_order": "antiferromagnetic"}, "notes_on_the_results": {"notes": ["The remaining notes are on the crystal's structure and ground state.", "In its magnetic order, a distortion strains the crystal by up to 0.3% and shifts atoms by up to 0.03 Å, which is averaged out in the structure that is given."]}, "run_times": {"this_property": ["HSE06 single point with band energies (40 atoms, 20 k-points, bands at 4 k-points, spin-polarised): 97 s on 32 vCPUs (Intel Xeon)."]}}